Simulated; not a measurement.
{"film": "Ru", "face": "Ru(0001)", "precursor": "RuO4", "co_reactants": ["(CH3)2NNH2"], "about": "A calculated cycle of thermal atomic layer deposition (ALD), in growth on one face of the film itself, so it says nothing of nucleation on another material. Its values are calculated, and use a measurement only where they say so. The precursor and the process may never have been tried, and volatility wasn't calculated. * marks an adsorbed species, (g) a gas and (s) a solid. Formulas show which atoms are joined, and no multiple bonds.", "caveat": "In rev-vdW-DF2's tests of this slab with Cl, CO and an adatom, a finer k-mesh than the energies' moved an energy of adsorption by up to 0.01 eV (0.5%), a wider cell (where the site was the same) by 0.01 eV (0.6%), and more held layers by 0.07 eV (3.3%), where the percentages are of those energies' mean size.", "series": ["Thermal ALD on Ru(0001) with (CH3)2NNH2, in which the metal's precursor changes", "Thermal ALD on Ru(0001) from RuO4, in which the co-reactant changes", "Thermal ALD from RuO4 and (CH3)2NNH2, in which the film or its face changes"], "conditions": "RuO4 at 10 Pa for 2 s, then (CH3)2NNH2 at 100 Pa for 10 s, each followed by 5 s in vacuum.", "method": {"slab": "The slab was cut from the crystal at rev-vdW-DF2's lattice (a = 2.711, c = 4.276 Å), and is 6.4 Å thick, with its lowest 50% of atoms held.", "dft": "Plane-wave PAW DFT in our DFT code. Each adsorbed fragment and each step was calculated alone on a slab about 11 to 14 Å wide. Learned potentials proposed poses and paths, and rev-vdW-DF2 gave the structures and the adsorbates' harmonic vibrations. r²SCAN+rVV10, optB88-vdW and RPBE are single points on those. optB88-vdW is close kin to rev-vdW-DF2, so their agreement shows little. RPBE has no dispersion, and can leave a molecule unbound on those structures, which acts as a false barrier to its landing, so its kinetics means little for bulky precursors.", "network": "The steps were listed by rule: the loss of each ligand, the scissions of small fragments, chosen transfers of H and of ligands, and the ways to volatile products. A step outside that list may be faster. A metal complex or silane that any of our cycles doses is taken only in the pose in which it lands, even where a step makes it on the face. Some have a form that is lower by 0.2 to about 2 eV, so such a step can be far too slow. A larger ligand breaks down only by the one or two routes that a rough search with the learned potential PET-MAD found easiest, and takes H in one order. That choice matters: for one Ru precursor, adding other cycles' carbon fragments cut the growth 7 to 600 times, and the precursor's own deposition thousands of times.", "rates": "Harmonic transition-state theory, on the adsorbates' own modes less a saddle's lowest, with those under 50 cm⁻¹ raised to that, and ideal gases with their full entropy. There's no tunnelling, and equivalent paths count once. Diffusion and a molecule's landing in its adsorbed state are assumed to have no barrier. An atom joins or leaves a solid, with no barrier, as a bare adatom. On a flat face a lone one usually lies well above the solid, so the last ligand may leave more easily at a real step or island. A metal atom can also do so with one of the face's O, as at a kink, and in a further run with one halogen. Either can give etching, which may or may not be real. Where DFT's layers of a compound film's own elements, or of Al or Zn, gather into islands, atoms also pass straight between those and the solids, which can speed etching as well as growth, though a step's values are a lone adatom's. Other atoms first have to leave theirs.", "simulation": "Our own mean-field rate equations, with 15 sites a nm² and nothing fitted to measurements, ran from the clean face for up to 100 cycles. Residues can go on building up for thousands, so even a growth that isn't marked as still changing may later fall, or stop. By-products never return, one with a metal, Si or B but no C or H leaves no faster than its vapour pressure in that functional allows (where it isn't also a reactant, and the calculated solids and 100 Pa of O2 can make it up; RPBE's is often many powers of ten above the others', and can give false etching), and the face keeps its structure. In a cycle, residues stay on top and block the face, and a solid that their chemical potentials favour is only noted. The precursor was also run by itself, on the steps that all its cycles on this face share, and once more with its metal's carbides, nitrides, oxides and phosphides free to grow and one atomic layer of the film within reach. Any carbon of its own can also become graphite, with no barrier, in a third such run, and in no other. In those three its own O, and its N except on a nitride, are crowded as its other fragments are. No other solid has a surface of its own, so the model can miss the growth of an oxide that ends a real window. The cycles ended sooner only where they repeated exactly, or were very slow to integrate. Any others are marked as still changing if their deposit varied by over 5% plus 0.005 atoms a nm² in the last 30, unless they swing. A swing's mean can depend on the time steps. Bare foreign adatoms that are under 1e-20 a site name no solid, unless the face also holds islands of them, or bare carbon chains.", "crowding": "A fragment's binding weakens as in DFT's layers of it, or of one with the same two or more atoms other than H, and steeply beyond the densest, which a small cell can make too sharp for a large ligand. Any other, and NH3, is raised by the layer's spreading pressure times its van der Waals footprint, and if it's volatile by at most its binding. Any attraction in DFT's layers is left out, unless single atoms gather into islands. A gas with a calculated vapour pressure counts as volatile above 1e-4 Pa, a sharp switch that can itself start or stop the growth. Only this cycle's own layers lend their curves, so another cycle on this face may crowd the same fragment differently. A molecule that may lie on top of the layer takes almost no room, so one that evaporates slowly can pile up past a layer. A metal complex's saddle is raised as its reactants are, and any other by the mean of its two sides. There are no hydrogen bonds between unlike species, so NH3 and H2O are hindered too much. In 5678 of our rev-vdW-DF2 calculations of a fragment or a saddle in a layer of another, made after this rule was chosen, the mean rise was 0.52 eV, and 0.80 eV by this rule, whose mean error was 0.50 eV (77% of the rises' mean size). 40% of those layers were of O, CO, Cl or F, and 75% on pure metals. A full layer can jam, since a step's products need their whole size in it, which can give a false lack of growth. Growth can be very sensitive to those sizes: making one residue 7% smaller cut one cycle's a hundredfold, and giving fragments that differ only in H their own sizes, in place of one, moved some onsets by over 200 K, in several functionals alike. The model also assumes that H crowds only H, that bare metal atoms crowd only each other, that a co-reactant's own O, N, halogen, Si, B, Al or Zn species crowd only each other (but for O beside a halide or oxide precursor), and that all the rest crowd each other. In DFT's layers those groups do crowd each other. The assumption stands in for a real layer's defects and for reactions on top of it, so the groups' amounts can add up to more than a real face holds. One further run has a single group. Where a layer was calculated in two cells, and its lone fragment binds more strongly in the wider one than in the narrower, that gain is left out, as is any smaller repulsion."}, "checks_against_measurements": ["This model missed our pass mark against published processes (70% of each outcome right, and temperatures within 50 K, better than guessing their median and 75% in order). So did an earlier version, whose cases guided its changes. It ran at its own doses, on flat faces, and is fitted to no case, but wasn't built blind to any. Growth counted, self-limited or not, at any temperature that the paper tried, unless one foreign solid stayed favoured. The figures are rev-vdW-DF2's. Its new cases are too few for a pass. Of 6 processes that grew the metal, it grew it in 3, but all of those are just old cases with one more dose. In 6 that grew an oxide or a nitride, it grew no metal, but nothing else either. For 7 precursors, its temperatures of decomposition were a mean 219 K from the published ones (42% of the absolute temperature; +162 K with its sign), or 120 K (23%; +40 K) if their carbon can become graphite, against 85 K for guessing their median. Many of the published ones are only upper bounds, and one is disputed. On the old cases, which are no test of the changes, it grew the metal in 19 of the 24 that did (RPBE in 4, and rev-vdW-DF2 in 2 if every adsorbate crowds every other), and wrongly in 3 of the 11 that didn't. It was off by 78 K (16%; +58 K) in 18 lowest reported temperatures of growth, against 47 K for guessing, and by 267 K (50%; +255 K) in 8 of decomposition, or 126 K (24%; +37 K) with graphite, against 86 K. Temperatures outside 50 to 650 °C count as those ends, and without graphite 9 of the 15 precursors didn't decompose below 650 °C. Most of the processes that grew the metal burn the ligands of Ru, Rh or Ir, and none confirms the model's growth from a chloride, or of a silicide or an aluminide.", "Against the tabulated enthalpies of 26 whole reactions of 12 precursors (halides, carbonyls and RuO₄), for each molecule of precursor, the mean absolute error was 1.57 eV (47% of the mean size) in rev-vdW-DF2, 1.59 (47%) in r²SCAN+rVV10, 1.94 (57%) in optB88-vdW and 1.76 (52%) in RPBE. Every one was too far uphill in every method, so the methods' spread doesn't show this error. VASP repeated three of them in all but RPBE, and was a further 0.05 to 0.36 eV uphill (2% to 13% of the error). In rev-vdW-DF2, 93 differences between them of over 0.3 eV (5.1 on average) were 15% off, and 95% had the right sign. So rev-vdW-DF2 missed our pass mark (0.5 eV and 15%). For 3 that burn two precursors' ligands, the mean absolute error was 5.53 eV (8.9% of the mean size) in rev-vdW-DF2, 4.46 (7.1%) in r²SCAN+rVV10, 5.67 (9.1%) in optB88-vdW and 4.88 (7.8%) in RPBE. So rev-vdW-DF2 missed our pass mark (the same).", "Against 15 barriers of small molecules on Ru, Rh, Ir and NiAl, derived from measurements (three are those of functionals that match molecular beams, one of them RPBE), the mean absolute error was 0.41 eV (46% of the mean size) in rev-vdW-DF2, 0.50 (55%) in r²SCAN+rVV10, 0.35 (39%) in optB88-vdW and 0.16 (18%) in RPBE. On average rev-vdW-DF2 put the 7 from the gas 0.56 eV (77%) too low, the 5 splittings on the surface 0.29 eV (31%) too low and the 3 recombinations 0.28 eV (22%) too high. In rev-vdW-DF2, 29 differences between them of over 0.2 eV (0.87 on average) were 58% off, and 86% had the right sign. So rev-vdW-DF2 missed our pass mark (0.2 eV and 25%, with differences under 50% off and 85% right in sign). RPBE met it. Trends between faces are barely tested. No measured case had a halogen, a precursor or a large ligand, or was on Mo or a silicide.", "Against 9 binding energies of H, O and small molecules on Ru, Rh and Ir, derived from measurements, the mean absolute error was 0.33 eV (29% of the mean size) in rev-vdW-DF2, 0.49 (43%) in r²SCAN+rVV10, 0.33 (29%) in optB88-vdW and 0.29 (25%) in RPBE. In rev-vdW-DF2, all of them were too strong. RPBE's error is mostly that of NH₃ and two alkanes, which it binds too weakly or not at all. In rev-vdW-DF2, 7 differences between them of over 0.2 eV (0.61 on average) were 25% off, and 100% had the right sign. So rev-vdW-DF2 missed our pass mark (0.2 eV and 25%, with differences under 50% off and 85% right in sign). Trends between faces are barely tested. No measured case had a halogen, a precursor or a large ligand, or was on Mo or a compound."], "this_network": {"fragments": 77, "steps": {"with a saddle": 155, "with no saddle on their lowest proposed path": 3}, "layers": 16}, "how_steps_are_given": "Each functional's list is the reaction energy and the barrier (electronic, in eV), and log10 of the rate constant per second at 200, 300 and 400 °C. All are for the bare face, and count from reactants that lie apart, so crowding changes them. A rate is the constant times each reactant's coverage, and a landing's is for one site at its dose's pressure. The bonds and the prefactor are rev-vdW-DF2's, and the prefactor goes with the electronic barrier at 300 °C. The lists of fastest steps rank only scissions, chosen transfers and desorption, and not additions or most other reverse steps, which may be faster.", "cycle": {"simulation": "rev-vdW-DF2's at 600 °C", "outcome": "self-limited growth", "its last cycle's balance for each Ru atom, to two figures, without traces but with side reactions, which an endless supply of gas can make huge": "13 RuO4(g) + 3800 (CH3)2NNH2(g) → Ru(s) + 12 RuO3(g) + 1.4 CH3NCH2(g) + 0.098 CO2(g) + 7700 HCN(g) + 3.5 CO(g) + 12000 H2(g) + 2.5 N2(g) + 5.8 O2(g) + 0.3 H2O(g)", "doubt": "For its gases to leave at 600 °C, the model's crowding has to weaken their binding: RuO3's by at least 1.5 eV. On a real face they may stay, or react in another way.", "route": "One closed route along that cycle's net flows, for one unit of Ru. Others run beside it, so its net reaction needn't be the balance. By rev-vdW-DF2's free energies, about 1e-2 Pa of each by-product would stop it, and the model lets none build up. On balance this route takes up no (CH3)2NNH2.", "net": {"reaction": "RuO4(g) → Ru(s) + 2 O2(g)", "electronic energy, and free energy at 200, 300 and 400 °C with each gas at 1 bar, in eV": {"rev-vdW-DF2": [3.29, 2.51, 2.35, 2.2], "r²SCAN+rVV10": [2.75, 1.97, 1.81, 1.65], "optB88-vdW": [3.45, 2.67, 2.51, 2.35], "RPBE": [3.46, 2.68, 2.52, 2.37]}, "agreement": "The functionals agree on the sign at 300 °C, where they differ by up to 0.71 eV, or 31% of its mean size.", "by_other_methods": {"about": "Enthalpy at 298 K, partly from measurement. The gases and the solid's free atoms are in each method, in Gaussians, with rev-vdW-DF2's vibrations. The atoms condense by their elements' measured enthalpies of sublimation (CRC Handbook, 2000), and a compound forms from its elements in rev-vdW-DF2. It has no spin–orbit coupling, whose lowering of a heavy atom would put deposition further downhill. No rate or simulation uses it. Against the tabulated enthalpies of 12 reductions of gaseous halides and oxides by H₂, the mean absolute error was 0.46 eV (20% of the mean size) in ωB97M-V, 0.55 (23%) in ωB97M(2) and 0.35 (15%) in CCSD(T). So ωB97M-V missed our pass mark (0.5 eV and 15%). On the 26 reactions by which the slabs' methods were checked, the mean absolute error was 0.72 eV (21% of the mean size) in ωB97M-V, 0.85 (25%) in ωB97M(2) and 0.32 (9.4%) in CCSD(T). On the 3 that burn ligands, the mean absolute error was 1.68 eV (2.7% of the mean size) in ωB97M-V, 1.68 (2.7%) in ωB97M(2) and 0.32 (2.1%) in CCSD(T) (on the 1 that gave a value). No scored case had Rh or Ir.", "enthalpy_at_25_°C_eV": {"CCSD(T)": 2.09, "ωB97M-V": 0.17, "ωB97M(2)": 2.53}}}, "doses": [{"dose": "RuO4", "sum": "RuO4(g) → Ru(s) + 2 O2(g)", "steps": [{"step": "RuO4(g) → RuO4*", "rev-vdW-DF2": [-4.7, 0.0, 3.8, 3.8, 3.7], "r²SCAN+rVV10": [-5.44, 0.0, 3.8, 3.8, 3.7], "optB88-vdW": [-4.7, 0.0, 3.8, 3.8, 3.7], "RPBE": [-2.85, 0.0, 3.8, 3.8, 3.7]}, {"step": "RuO4* → RuO3* + O*, with no saddle by assumption", "note": "Many starts of RuO4* fell apart as they relaxed on the learned potential PET-MAD, so the simulation lets it split and rejoin with no saddle, beside any path that has one. DFT didn't test that.", "reaction_energy_eV": {"rev-vdW-DF2": -1.22, "r²SCAN+rVV10": -1.35, "optB88-vdW": -1.2, "RPBE": -1.35}}, {"step": "RuO3* → RuO2* + O*", "rev-vdW-DF2": [-0.76, 0.35, 9.2, 9.8, 10.3], "r²SCAN+rVV10": [-0.84, 0.37, 9.0, 9.7, 10.1], "optB88-vdW": [-0.76, 0.34, 9.2, 9.9, 10.3], "RPBE": [-0.4, 0.48, 7.8, 8.7, 9.3], "bonds_at_the_saddle": "Ru–O 2.14 Å", "log10_prefactor": 12.9}, {"step": "RuO2* → RuO* + O*", "rev-vdW-DF2": [-0.41, 0.2, 10.8, 11.2, 11.4], "r²SCAN+rVV10": [-0.41, 0.19, 10.9, 11.3, 11.5], "optB88-vdW": [-0.41, 0.2, 10.8, 11.2, 11.5], "RPBE": [-0.72, 0.21, 10.7, 11.1, 11.4], "bonds_at_the_saddle": "Ru–O 2.40 Å", "log10_prefactor": 13.0}, {"step": "RuO* → Ru(s) + O*, as at a kink, with no saddle by assumption", "reaction_energy_eV": {"rev-vdW-DF2": -1.85, "r²SCAN+rVV10": -2.03, "optB88-vdW": -1.77, "RPBE": -1.39}}, {"step": "2 O* → O2*, with no saddle by assumption", "times": "2", "note": "Many starts of O2* fell apart as they relaxed on the learned potential PET-MAD, so the simulation lets it split and rejoin with no saddle, beside any path that has one. DFT didn't test that.", "reaction_energy_eV": {"rev-vdW-DF2": 5.12, "r²SCAN+rVV10": 5.59, "optB88-vdW": 5.11, "RPBE": 4.73}}, {"step": "O2* → O2(g)", "times": "2", "rev-vdW-DF2": [1.0, 1.0, 5.8, 7.5, 8.7], "r²SCAN+rVV10": [0.82, 0.82, 7.7, 9.1, 10.1], "optB88-vdW": [1.02, 1.02, 5.5, 7.3, 8.5], "RPBE": [0.36, 0.36, 12.6, 13.1, 13.1], "log10_prefactor": 16.3}]}]}, "competing_reactions": {"fastest_steps_of_each_reactant_and_ligand": {"RuO4*": [{"step": "RuO4* → RuO3* + O*, with no saddle by assumption", "values": "as above"}, {"step": "RuO4* → RuO3* + O*", "note": "In DFT further bonds parted beyond its top.", "rev-vdW-DF2": [-1.22, 0.13, 10.3, 10.6, 10.7], "r²SCAN+rVV10": [-1.35, 0.08, 10.8, 11.0, 11.1], "optB88-vdW": [-1.2, 0.14, 10.1, 10.4, 10.6], "RPBE": [-1.35, 0.22, 9.3, 9.7, 10.0], "bonds_at_the_saddle": "Ru–O 2.11 Å", "log10_prefactor": 11.7}, {"step": "RuO4* → RuO4(g)", "rev-vdW-DF2": [4.7, 4.7, -33.4, -24.8, -18.8], "r²SCAN+rVV10": [5.44, 5.44, -41.3, -31.3, -24.3], "optB88-vdW": [4.7, 4.7, -33.4, -24.8, -18.8], "RPBE": [2.85, 2.85, -13.8, -8.6, -5.0], "log10_prefactor": 16.5}], "(CH3)2NNH2*": [{"step": "(CH3)2NNH2* → N(CH3)2* + NH2*", "rev-vdW-DF2": [-1.45, 0.34, 10.3, 10.8, 11.2], "r²SCAN+rVV10": [-1.55, 0.44, 9.3, 10.0, 10.4], "optB88-vdW": [-1.44, 0.3, 10.7, 11.2, 11.5], "RPBE": [-1.33, 0.34, 10.3, 10.8, 11.2], "bonds_at_the_saddle": "N–N 1.93 Å", "log10_prefactor": 13.8}, {"step": "(CH3)2NNH2* → CH3N(CH2)NH2* + H*", "rev-vdW-DF2": [-0.5, 0.55, 8.1, 8.9, 9.5], "r²SCAN+rVV10": [-0.57, 0.54, 8.2, 9.0, 9.5], "optB88-vdW": [-0.39, 0.66, 7.0, 7.9, 8.6], "RPBE": [-0.31, 0.7, 6.5, 7.6, 8.3], "bonds_at_the_saddle": "C–H 1.45 Å", "log10_prefactor": 13.7}, {"step": "(CH3)2NNH2* → (CH3)2NNH2(g)", "rev-vdW-DF2": [1.81, 1.81, -0.5, 2.6, 4.8], "r²SCAN+rVV10": [2.06, 2.06, -3.3, 0.4, 2.9], "optB88-vdW": [1.81, 1.81, -0.5, 2.6, 4.8], "RPBE": [0.49, 0.49, 13.0, 13.1, 13.1], "log10_prefactor": 18.5}]}, "the_precursor_alone": {"about": "One dose and purge of the precursor on the clean face at 400 °C, in rev-vdW-DF2's simulation.", "gases_given_off_less_taken_up_per_nm2": {"RuO4(g)": -3.5, "RuO3(g)": 0.018}, "left_on_each_nm2": {"O*": 14}, "one_of_its_routes": "RuO4(g) → Ru(s) + 4 O*", "steps": [{"step": "RuO4(g) → RuO4*", "values": "as above"}, {"step": "RuO4* → RuO3* + O*, with no saddle by assumption", "values": "as above"}, {"step": "RuO3* → RuO2* + O*", "values": "as above"}, {"step": "RuO2* → RuO* + O*", "values": "as above"}, {"step": "RuO* → Ru(s) + O*, as at a kink, with no saddle by assumption", "values": "as above"}]}, "by_thermodynamics": {"about": "Each reactant's most favourable overall reaction by itself or with the film, whatever its rate, among the calculated solids and this network's gases, by rev-vdW-DF2's free energy at 300 °C.", "RuO4": {"reaction": "Ru(s) + RuO4(g) → 2 RuO2(s)", "electronic energy, and free energy at 200, 300 and 400 °C with each gas at 1 bar, in eV": {"rev-vdW-DF2": [-3.74, -2.61, -2.39, -2.17], "r²SCAN+rVV10": [-4.71, -3.58, -3.36, -3.14], "optB88-vdW": [-4.13, -3.0, -2.77, -2.55], "RPBE": [-1.54, -0.41, -0.18, 0.04]}, "agreement": "The functionals agree on the sign at 300 °C, where they differ by up to 3.18 eV, or 146% of its mean size."}, "(CH3)2NNH2": {"reaction": "(CH3)2NNH2(g) → N2(g) + 2 CH4(g)", "electronic energy, and free energy at 200, 300 and 400 °C with each gas at 1 bar, in eV": {"rev-vdW-DF2": [-1.71, -3.26, -3.54, -3.81], "r²SCAN+rVV10": [-1.76, -3.32, -3.59, -3.87], "optB88-vdW": [-1.83, -3.38, -3.66, -3.94], "RPBE": [-2.3, -3.86, -4.13, -4.41]}, "agreement": "The functionals agree on the sign at 300 °C, where they differ by up to 0.59 eV, or 16% of its mean size."}}, "decomposition_in_the_gas": {"method": "Single points in Gaussian bases in our DFT code, on PBE0-D3(BJ) structures, for the single steps that a search with the learned potential OrbMol-v2 found likeliest. Saddles have transition-state theory's rates, and bonds that break without one a ceiling, from rejoining at every collision. The rates are for 10 Pa of the vapour in 100 Pa of N2, and are forward ones alone, so less is lost where the products rejoin. Surfaces, chains and routes of several steps aren't counted, and can be far faster. Against 5 measured rates of silanes' and aluminium alkyls' eliminations at high pressure, the rates were off by a mean factor of 18.1 in ωB97M-V, 19.8 in PBE0-D3(BJ) and 86.0 in r²SCAN-D4. As free-energy barriers, in ωB97M-V, 8 differences between them of over 0.2 eV (0.68 on average) were 29% off, and 100% had the right sign. So ωB97M-V missed our pass mark (tenfold, with differences under 50% off and 85% right in sign). No transition metal's rate was checked, nor the slowing at low pressure. These rates aren't in the simulation.", "RuO4": {"fastest_at_400_°C": "RuO4 → RuO3 + O", "doubts": ["Some of these results are doubtful; see the notes after them."], "log10 of a ceiling on the calculated channels' forward rate per second at 200, 300 and 400 °C": {"ωB97M-V": [-20.2, -14.3, -10.3], "PBE0-D3(BJ)": [-25.2, -18.4, -13.7], "r²SCAN-D4": [-33.4, -25.1, -19.3], "ωB97M(2)": [-27.5, -20.3, -15.3], "CCSD(T)": [-25.0, -18.2, -13.6]}, "notes_on_the_results": {"doubts": ["The total lacks RuO4 → RuO2 + O2, which has no rate but may be faster."]}}, "(CH3)2NNH2": {"fastest_at_400_°C": "(CH3)2NNH2 → N(CH3)2 + NH2", "log10 of a ceiling on the calculated channels' forward rate per second at 200, 300 and 400 °C": {"ωB97M-V": [-9.6, -4.9, -1.7], "PBE0-D3(BJ)": [-8.5, -4.0, -1.1], "r²SCAN-D4": [-6.3, -2.5, 0.1], "ωB97M(2)": [-10.2, -5.3, -2.0], "CCSD(T)": [-9.4, -4.7, -1.6]}}}}, "simulated_growth": {"about": "Simulated every 25 °C. Growth is the metal's atoms a nm² in the last cycle, and counts from 0.15. It's unlimited, as in chemical vapour deposition, if it's over 30 or if a dose of the precursor by itself still deposits over a quarter as much after 200 to 1,900 s of it, on the shared steps, which lack any traps or routes that this cycle's add. That deposit may then still be changing, by tenfold or more. What one reactant deposits otherwise is named at about that share, and etching is a net loss of the metal. Such rates assume an endless supply of gas. Self-limited growth needn't be saturated, since the cycle may clear the residues that stop a reactant by itself. A window is where growth is self-limited, the metal's share of the deposit is within 9 at.% of the film's, the precursor doesn't go on depositing with its residues, and no foreign solid is named. One is named only if it's favoured at the end of every dose (in unlimited growth, of the precursor's), among the elements and the incomplete set of compounds, nearly all binary, that were calculated. The face also has to hold over one atom a nm² of each of its foreign elements, even if only in whole ligands, so a solid may be favoured within a window too. Of several, the one that gains most for each of its atoms is named, though another may be more stable. All four functionals put every checked deposition from a halide, a carbonyl or RuO4 too far uphill, by about half of its enthalpy's mean size, so a lack of growth, or etching, may be false even where they agree.", "doubt": "RuO3 leaves as fast as its vapour pressure in the model allows at 425 to 650 °C in rev-vdW-DF2; 625 to 650 °C in r²SCAN+rVV10; 450 to 650 °C in optB88-vdW. That rate is an upper bound, and the pressure can be several powers of ten off, so any etching, onset or end of growth there is unsure. Up to 400 °C the film is etched as RuO3 in only some functionals (375 to 400 °C in RPBE), so that may be their error. At 375 °C that gas's vapour pressure is about 1e-7 Pa in rev-vdW-DF2, 1e-12 Pa in r²SCAN+rVV10, 1e-7 Pa in optB88-vdW and 1e4 Pa in RPBE.", "rev-vdW-DF2": {"outcomes": {"50 to 500 °C": "no growth of Ru, with solid RuO2 favoured", "525 to 575 °C": "no growth of Ru", "600 to 650 °C": "self-limited growth"}, "°C": [100, 150, 200, 250, 300, 350, 400], "Ru in a cycle": [0, 0, 0, 0, 0, 0, 0], "Ru from the precursor alone": [0.013, 0, 0, 0, 0, 0, 0], "at_400_°C_where_the_cycles_give_no_growth": {"left_on_each_nm2": {"O*": 15}}}, "r²SCAN+rVV10": {"outcomes": {"50 to 525 °C": "no growth of Ru, with solid RuO2 favoured", "550 to 650 °C": "unlimited growth, with solid RuO2 favoured; the precursor by itself deposits more if its residues can form RuO2"}, "°C": [100, 150, 200, 250, 300, 350, 400], "Ru in a cycle": [0, 0, 0, 0, 0, 0, 0], "Ru from the precursor alone": [0, 0.0074, 0.016, 0.0093, 0, 0, 0], "at_400_°C_where_the_cycles_give_no_growth": {"left_on_each_nm2": {"O*": 16}, "most_limiting_step": "None was found within a few cycles, but making O2* → O2(g) ten times faster both ways helps later. Over the last 20 of 200 more cycles the mean growth is 0.00039 with that haste, and 0.00024 without. No other step was followed so long."}}, "optB88-vdW": {"outcomes": {"50 to 550 °C": "no growth of Ru, with solid RuO2 favoured", "575 °C": "no growth of Ru", "600 to 650 °C": "self-limited growth"}, "°C": [100, 150, 200, 250, 300, 350, 400], "Ru in a cycle": [0, 0, 0, 0, 0, 0, 0], "Ru from the precursor alone": [0.0052, 0, 0, 0, 0, 0, 0], "at_400_°C_where_the_cycles_give_no_growth": {"left_on_each_nm2": {"O*": 14}, "most_limiting_step": "None was found within a few cycles, but making O2* → O2(g) ten times faster both ways helps later. Over the last 20 of 200 more cycles the mean growth is 0.00038 with that haste, and 2.7e-05 without. No other step was followed so long."}}, "RPBE": {"outcomes": {"50 to 125 °C": "no growth of Ru", "150 to 325 °C": "no growth of Ru, with solid RuO2 favoured", "350 to 650 °C": "etching"}, "°C": [100, 150, 200, 250, 300, 350, 400], "Ru in a cycle": [0, 0, 0, 0, 0, -0.83, -1.5], "Ru from the precursor alone": [0, 0, 0, 0, 0, -0.19, -1.5], "at_325_°C_where_the_cycles_give_no_growth": {"left_on_each_nm2": {"O*": 13}}}, "rev-vdW-DF2, if every adsorbate crowds every other": {"50 to 500 °C": "no growth of Ru, with solid RuO2 favoured", "525 to 625 °C": "no growth of Ru", "650 °C": "etching"}}, "one_simulated_cycle": {"about": "Cycle 5 of rev-vdW-DF2's simulation at 600 °C, on each nm². Only the largest amounts are given.", "doses": [{"dose": "RuO4", "gases_given_off_less_taken_up": {"RuO4(g)": -53, "RuO3(g)": 49, "O2(g)": 24, "CO(g)": 4.3, "CO2(g)": 0.14, "N2(g)": 0.077, "NO(g)": 0.02}, "left_after_its_purge": {"O*": 13, "N*": 3.8}}, {"dose": "(CH3)2NNH2", "gases_given_off_less_taken_up": {"H2(g)": 49000, "HCN(g)": 32000, "(CH3)2NNH2(g)": -16000, "CO(g)": 11, "N2(g)": 10, "CH3NCH2(g)": 5.7, "H2O(g)": 1.3}, "left_after_its_purge": {"N*": 4.0, "C*": 3.7, "C2*": 0.36}}]}, "simulated_window_up_to_400_°C": {"rev-vdW-DF2": "none", "r²SCAN+rVV10": "none", "optB88-vdW": "none", "RPBE": "none", "agreement": "No functional has one.", "rev-vdW-DF2, if every adsorbate crowds every other": "none", "solids_within_a_cycle": "At 600 °C rev-vdW-DF2 favours solid RuO2 after RuO4, by 0.27 eV an atom; and C after (CH3)2NNH2, by 0.52 eV an atom. The model keeps such atoms on top, for another dose to remove, so a real film may be less pure, or that solid."}}